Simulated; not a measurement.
{"material": "amorphous Hf₀.₈Al₀.₂O₁.₉ on Si", "family": "amorphous insulators on silicon, germanium and other cubic channels", "design": {"channel": "Si", "host": "Hf", "guest": "Al", "share": 0.2, "nitrogen": 0}, "what": "one cell of amorphous Hf₀.₈Al₀.₂O₁.₉", "formula": "Al8Hf32O76", "method": "Quenched from the melt with the learned potential PET-MAD, which also gave the vibrations, and relaxed with its cell in r²SCAN (our DFT code). The gap with vibrations is from one snapshot, so its difference from the gap at rest is noisy. A gap is at Γ. It passes over one filled level for every 20 anions, and up to as many empty ones that are spread over fewer than ten atoms. The optical permittivity is from r²SCAN in VASP.", "check_against_measurements": {"summary": "This method failed its check, against internal photoemission from one group on 12 channels and photoemission from seven groups on silicon. Between channels, a change in the insulator's conduction edge over the channel's valence edge was 0.68 eV off (root mean square), where 0.5 was allowed and predicting no change gives 0.70. A change of insulator was 0.69 eV off for electrons, against 0.64, and 0.87 for holes, against 0.92. Without silica, both were about twice as far off as predicting no change. Against internal photoemission, the conduction edges of insulators other than silica lay 0.5 eV too low on silicon, on average, and 0.5 eV too high on germanium. Barriers for holes were 0.7 eV too high on average, and Al₂O₃'s and HfO₂'s on silicon 0.9 to 2.3 eV too high. Nine of the alloy channels weren't compared, SiGe among them. The channel's gap, which the barrier for electrons subtracts, is unchecked, as are the density, the permittivity and the bonds.", "properties": {}}, "caveats": ["By our own rule, a cell is partly crystallised if its cations' strongest Bragg peak is over half a perfect crystal's. Glassy ones have 0.15 to 0.4 of it, and some lie between.", "The hybrid's gaps of these glasses can miss those of real films by about 2 eV either way. Silica's is 9.9 eV against a measured 8.9 (Afanas'ev and Stesmans, 2000)."], "quench_ps": 13.8, "partly_crystallised": false, "density_g_cm3": 7.54, "optical_permittivity_zz": 3.611, "gap_ev": {"r2scan": 4.826, "hse06": 5.817, "dielectric_dependent_pbe0": 6.848, "dielectric_dependent_pbe0_with_vibrations": 6.465}, "cations": {"Al": {"anions_around": 4.625, "median_bond_angstrom": 1.8}, "Hf": {"anions_around": 6.469, "median_bond_angstrom": 2.113}}, "largest_force_left_ev_angstrom": 0.035, "structure_from_learned_potential": {"lattice_angstrom": [[11.66, 0.0, 0.0], [0.0, 11.66, 0.0], [0.0, 0.0, 11.66]], "sites_fractional": [["Al", 0.4413, 0.9368, 0.2351], ["O", 0.5618, 0.1769, 0.6563], ["O", 0.7979, 0.3298, 0.3115], ["O", 0.8652, 0.4369, 0.0209], ["O", 0.0263, 0.8286, 0.8804], ["O", 0.3612, 0.2052, 0.3832], ["Hf", 0.5307, 0.521, 0.4621], ["Al", 0.6548, 0.3755, 0.2734], ["O", 0.9862, 0.5608, 0.2591], ["Hf", 0.2617, 0.8172, 0.3668], ["O", 0.2776, 0.7164, 0.0012], ["O", 0.7909, 0.087, 0.3184], ["Hf", 0.2187, 0.8764, 0.6409], ["Hf", 0.7134, 0.1234, 0.1739], ["O", 0.249, 0.4913, 0.1857], ["O", 0.2927, 0.385, 0.9592], ["O", 0.7516, 0.2988, 0.5947], ["Hf", 0.5254, 0.1819, 0.826], ["O", 0.6779, 0.0451, 0.785], ["O", 0.1457, 0.1448, 0.793], ["Hf", 0.5796, 0.5244, 0.7814], ["Al", 0.9329, 0.2999, 0.0325], ["O", 0.5514, 0.0368, 0.2401], ["O", 0.5539, 0.3516, 0.8523], ["Al", 0.2519, 0.1779, 0.6895], ["Hf", 0.6329, 0.8459, 0.7978], ["O", 0.177, 0.1666, 0.5371], ["O", 0.6672, 0.4064, 0.1194], ["O", 0.1268, 0.3828, 0.3655], ["O", 0.0257, 0.3368, 0.1541], ["O", 0.3037, 0.9744, 0.2994], ["O", 0.9468, 0.0752, 0.8667], ["O", 0.8056, 0.855, 0.2597], ["O", 0.9902, 0.4059, 0.6988], ["Hf", 0.0944, 0.9891, 0.857], ["Hf", 0.5119, 0.8472, 0.4866], ["O", 0.4721, 0.0224, 0.4649], ["O", 0.6857, 0.8991, 0.4715], ["O", 0.5977, 0.5182, 0.297], ["Hf", 0.9297, 0.5931, 0.0715], ["Hf", 0.5213, 0.1654, 0.3607], ["O", 0.0696, 0.9612, 0.6729], ["Hf", 0.7055, 0.3692, 0.9489], ["O", 0.535, 0.4301, 0.6206], ["O", 0.9614, 0.7592, 0.1387], ["O", 0.4159, 0.8811, 0.0991], ["Hf", 0.8261, 0.4488, 0.6362], ["Al", 0.3037, 0.6257, 0.1245], ["O", 0.1159, 0.7159, 0.3925], ["O", 0.143, 0.7254, 0.6866], ["Al", 0.8051, 0.9472, 0.3812], ["Hf", 0.9548, 0.7514, 0.3172], ["Hf", 0.0678, 0.5687, 0.6765], ["Hf", 0.6685, 0.0374, 0.6035], ["O", 0.4513, 0.8183, 0.3288], ["Hf", 0.8305, 0.2192, 0.4547], ["O", 0.1969, 0.0013, 0.9902], ["O", 0.7397, 0.9887, 0.0723], ["Hf", 0.8869, 0.7494, 0.813], ["Hf", 0.749, 0.7059, 0.5618], ["Hf", 0.783, 0.078, 0.9237], ["O", 0.6268, 0.5374, 0.9523], ["Hf", 0.998, 0.2438, 0.7923], ["O", 0.9792, 0.1987, 0.6251], ["O", 0.9933, 0.183, 0.4099], ["O", 0.3068, 0.0353, 0.6401], ["O", 0.5572, 0.9061, 0.6539], ["O", 0.9251, 0.3859, 0.4817], ["O", 0.5698, 0.344, 0.4222], ["O", 0.2697, 0.6914, 0.2537], ["O", 0.4385, 0.0578, 0.9009], ["O", 0.833, 0.6867, 0.9629], ["O", 0.7762, 0.8785, 0.9014], ["O", 0.4914, 0.8165, 0.8967], ["O", 0.0011, 0.6211, 0.839], ["O", 0.2032, 0.3314, 0.6725], ["Hf", 0.3154, 0.4104, 0.7957], ["O", 0.4154, 0.5444, 0.789], ["O", 0.1334, 0.512, 0.5296], ["Hf", 0.9657, 0.4, 0.3032], ["Hf", 0.7884, 0.8138, 0.0909], ["O", 0.1918, 0.538, 0.796], ["O", 0.8899, 0.6262, 0.6556], ["O", 0.845, 0.1871, 0.0837], ["O", 0.7833, 0.6284, 0.165], ["O", 0.5974, 0.2421, 0.2273], ["O", 0.6269, 0.7579, 0.0851], ["O", 0.7892, 0.8326, 0.6833], ["O", 0.058, 0.3118, 0.9434], ["O", 0.9525, 0.9137, 0.413], ["O", 0.4539, 0.6269, 0.1033], ["O", 0.8448, 0.6974, 0.4282], ["O", 0.1029, 0.5679, 0.0238], ["O", 0.5723, 0.6884, 0.508], ["Hf", 0.3444, 0.933, 0.9472], ["Hf", 0.0189, 0.0437, 0.5221], ["O", 0.3386, 0.8099, 0.5244], ["O", 0.3631, 0.538, 0.4266], ["O", 0.835, 0.055, 0.5418], ["O", 0.7457, 0.4489, 0.7844], ["Hf", 0.0879, 0.3251, 0.5353], ["O", 0.7139, 0.5341, 0.5405], ["Hf", 0.6259, 0.5755, 0.1253], ["Hf", 0.2068, 0.546, 0.3632], ["Hf", 0.1608, 0.4125, 0.0556], ["Al", 0.4856, 0.7598, 0.0371], ["O", 0.654, 0.1574, 0.4728], ["O", 0.6489, 0.1898, 0.9675], ["O", 0.6463, 0.6829, 0.7455], ["O", 0.8428, 0.2596, 0.8789], ["Al", 0.601, 0.2984, 0.5708], ["O", 0.3706, 0.2408, 0.7661], ["O", 0.245, 0.8683, 0.8156], ["Hf", 0.1579, 0.6948, 0.8773], ["Hf", 0.3008, 0.0683, 0.4599], ["O", 0.1686, 0.9428, 0.4722]]}, "structure_after_r2scan": {"lattice_angstrom": [[11.753, -0.069, -0.06], [-0.069, 11.602, 0.01], [-0.06, 0.01, 11.539]], "sites_fractional": [["Al", 0.44, 0.937, 0.2365], ["O", 0.5614, 0.1755, 0.6535], ["O", 0.7965, 0.3278, 0.3095], ["O", 0.8695, 0.4377, 0.0198], ["O", 0.0288, 0.8275, 0.885], ["O", 0.365, 0.2069, 0.3824], ["Hf", 0.5307, 0.5191, 0.4592], ["Al", 0.6546, 0.375, 0.2713], ["O", 0.9841, 0.5636, 0.2559], ["Hf", 0.2574, 0.8197, 0.3657], ["O", 0.2871, 0.7161, 0.0012], ["O", 0.791, 0.0842, 0.3169], ["Hf", 0.2139, 0.8766, 0.6421], ["Hf", 0.7133, 0.1258, 0.1714], ["O", 0.2541, 0.4876, 0.1947], ["O", 0.2944, 0.388, 0.9678], ["O", 0.7522, 0.2969, 0.5943], ["Hf", 0.526, 0.1833, 0.8238], ["O", 0.6782, 0.0444, 0.7844], ["O", 0.1511, 0.1395, 0.7968], ["Hf", 0.5772, 0.5233, 0.7792], ["Al", 0.9354, 0.2998, 0.0293], ["O", 0.5518, 0.0352, 0.2404], ["O", 0.5559, 0.3512, 0.8516], ["Al", 0.2512, 0.1776, 0.6903], ["Hf", 0.6336, 0.845, 0.7995], ["O", 0.185, 0.1757, 0.5378], ["O", 0.6727, 0.4076, 0.1178], ["O", 0.1215, 0.3867, 0.3666], ["O", 0.0251, 0.3353, 0.1559], ["O", 0.3039, 0.977, 0.2981], ["O", 0.9532, 0.0769, 0.8748], ["O", 0.8059, 0.8516, 0.2559], ["O", 0.9847, 0.4073, 0.7013], ["Hf", 0.0965, 0.9887, 0.8647], ["Hf", 0.506, 0.8442, 0.4895], ["O", 0.4709, 0.021, 0.4659], ["O", 0.6831, 0.8948, 0.4692], ["O", 0.5996, 0.5181, 0.2948], ["Hf", 0.9333, 0.5985, 0.0509], ["Hf", 0.5222, 0.1649, 0.3586], ["O", 0.0675, 0.9598, 0.6748], ["Hf", 0.7091, 0.3696, 0.9473], ["O", 0.5384, 0.4288, 0.6174], ["O", 0.9608, 0.7618, 0.1286], ["O", 0.4185, 0.8807, 0.0994], ["Hf", 0.8242, 0.4492, 0.6356], ["Al", 0.3064, 0.6227, 0.1275], ["O", 0.1127, 0.7173, 0.3917], ["O", 0.1334, 0.7272, 0.693], ["Al", 0.8029, 0.9428, 0.3786], ["Hf", 0.9509, 0.7451, 0.3104], ["Hf", 0.0653, 0.5669, 0.682], ["Hf", 0.6693, 0.0352, 0.6021], ["O", 0.446, 0.8177, 0.33], ["Hf", 0.8308, 0.2168, 0.4535], ["O", 0.2009, 0.9973, 0.998], ["O", 0.7369, 0.9902, 0.0704], ["Hf", 0.8897, 0.7535, 0.8095], ["Hf", 0.7459, 0.7074, 0.5589], ["Hf", 0.7877, 0.0793, 0.9226], ["O", 0.6258, 0.5373, 0.9501], ["Hf", 0.0082, 0.245, 0.7925], ["O", 0.9819, 0.1966, 0.6259], ["O", 0.9937, 0.181, 0.4117], ["O", 0.3049, 0.0345, 0.6415], ["O", 0.557, 0.9038, 0.6549], ["O", 0.924, 0.3844, 0.4811], ["O", 0.5727, 0.3426, 0.4191], ["O", 0.266, 0.6913, 0.2538], ["O", 0.4361, 0.0641, 0.9032], ["O", 0.8225, 0.6873, 0.9514], ["O", 0.7838, 0.8834, 0.8988], ["O", 0.4908, 0.8187, 0.8946], ["O", 0.9973, 0.6185, 0.8563], ["O", 0.1849, 0.3282, 0.6911], ["Hf", 0.3097, 0.4101, 0.8022], ["O", 0.4138, 0.5404, 0.7854], ["O", 0.1346, 0.5114, 0.5371], ["Hf", 0.9622, 0.4033, 0.3008], ["Hf", 0.7869, 0.8139, 0.085], ["O", 0.19, 0.541, 0.8014], ["O", 0.8911, 0.6284, 0.6591], ["O", 0.8466, 0.1877, 0.0828], ["O", 0.7879, 0.6311, 0.1554], ["O", 0.596, 0.2419, 0.2227], ["O", 0.6254, 0.7581, 0.078], ["O", 0.7877, 0.8342, 0.6812], ["O", 0.0634, 0.3142, 0.9457], ["O", 0.9493, 0.9122, 0.4126], ["O", 0.4553, 0.6246, 0.1078], ["O", 0.8431, 0.6968, 0.4267], ["O", 0.1126, 0.5704, 0.032], ["O", 0.5705, 0.6866, 0.5059], ["Hf", 0.3467, 0.9346, 0.9483], ["Hf", 0.0159, 0.0392, 0.5209], ["O", 0.3332, 0.8089, 0.5261], ["O", 0.363, 0.5368, 0.4293], ["O", 0.8344, 0.0529, 0.5427], ["O", 0.7436, 0.4498, 0.7829], ["Hf", 0.085, 0.3252, 0.5365], ["O", 0.7148, 0.5344, 0.5372], ["Hf", 0.6288, 0.5771, 0.1229], ["Hf", 0.2067, 0.5471, 0.3664], ["Hf", 0.163, 0.4111, 0.065], ["Al", 0.4818, 0.7572, 0.0355], ["O", 0.6556, 0.155, 0.4703], ["O", 0.6535, 0.1911, 0.9637], ["O", 0.6431, 0.6833, 0.742], ["O", 0.8501, 0.2616, 0.8779], ["Al", 0.6029, 0.2971, 0.569], ["O", 0.3711, 0.2464, 0.7599], ["O", 0.2453, 0.869, 0.8172], ["Hf", 0.1587, 0.6958, 0.8841], ["Hf", 0.3018, 0.0712, 0.46], ["O", 0.1666, 0.9463, 0.4706]]}, "run_times": ["r²SCAN and HSE06 on the channel's crystal in our DFT code (8 atoms): 26 s on 16 vCPUs (Intel Xeon).", "melt, quench and vibrations of the glass with PET-MAD, 6 runs (116 atoms): 1,861 to 2,797 s each on 4 vCPUs (AMD EPYC).", "r²SCAN relaxation of the glass in our DFT code, 6 runs (116 atoms): 190 to 754 s each on 16 vCPUs (AMD EPYC, Intel Xeon).", "levels of the glass in our DFT code, once with HSE06 and twice with dielectric-dependent PBE0, 6 runs (116 atoms): 586 to 992 s each on 16 vCPUs (AMD EPYC, Intel Xeon).", "melt and quench of the insulator on the channel with PET-MAD, 10 runs (220 atoms): 647 to 1,498 s each on 16 vCPUs (AMD EPYC, Intel Xeon).", "r²SCAN relaxation of the stack in our DFT code, 10 runs (220 atoms): 122 to 274 s each on 16 vCPUs (AMD EPYC, Intel Xeon)."]}